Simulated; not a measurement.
{"subject": "A step of wet etching: the Si–Si bond of SiF₃–SiH(SiH₃)₂, attacked in water by HF, with 3 further water molecules", "context": "The cluster is a free molecule that stands for one site of silicon, with no lattice to hold it. The etchant is met in dilute HF. Clusters and etchants are crossed systematically, so this needn't be a workable etch, and one step's rate isn't a film's etch rate.", "cluster_smiles": "F[Si:1](F)(F)[SiH:2]([SiH3])[SiH3]", "etchant_smiles": "[FH:3]", "numbered_atoms": "1 is the centre, 2 leaves it, and 3 or an atom like it attacks. Protons on N, O, S and halogens are free to move, so the names are of the starting forms.", "total_charge": 0, "method": {"search": "A learned potential (OrbMol-v2), with a correction for the solvent that we fitted to DFT, searched at random for the complexes, intermediates and saddles, with protons passing directly or by way of the other molecules. It kept only paths on which the named etchant breaks the named bond, though a water may bind the centre too, and which leave the cluster's other bonds whole. So an attack by another of the molecules, on another bond or on a capping group may be faster. Most of that search ran on a quicker network that we taught to copy the potential, which then refined the lowest. All structures are closed shells, so no path by way of radicals, or of the solid's own electrons and holes, was searched.", "structures_and_vibrations": "B3LYP-D4 in PySCF, in a C-PCM continuum of water with SMD's radii (but at least 2 Å for metals), then converged the lowest candidates, followed each saddle downhill to both its ends by relaxations in short steps, and gave the vibrations, by differences of its forces. Its basis is def2-SVP on H to F, and def2-TZVP on heavier atoms without the main groups' f functions, with diffuse functions on N, chalcogens and halogens. Every structure, vibration and energy here is from DFT or beyond. ", "energies": "Final energies are single points by PySCF, in the def2-TZVPD basis with density fitting, in SMD's continuum of water at 25 °C, with SMD18's radii for Br and I and at least 2 Å for each metal. Elements past Kr have def2's scalar-relativistic core potentials, and there is no other relativity, no spin–orbit coupling and no counterpoise correction. The second continuum is C-PCM, with 1.2 times the van der Waals radii (1.32 Å for H, and at least 2.4 Å for metals) and no surface tensions. The values in a vacuum are on the same structures. There most ions with two or more negative charges don't bind their last electrons, which only the basis holds in. CCSD(T) is a composite estimate of its basis limit in a vacuum, with ωB97M-V's solvation energy added: Hartree–Fock in quadruple zeta, MP2's correlation extrapolated from triple and quadruple zeta (both by PySCF), and Psi4's DLPNO-CCSD(T) less its local MP2 in triple zeta, with its normal cut-offs, but for a tight one on pairs and looser ones on triples. The bases are jun-cc-pV(n+d)Z for H, B to F and Al to Cl, cc-pwCVnZ for the d block, and aug-cc-pwCVnZ less its highest diffuse shell for the heavier p block, with core potentials from Cu on. The d block's outer cores and the heavier p block's d shells are correlated, and other cores are frozen. On 14 small reactions of ours, the local approximation was 0.014 eV (0.6% of their mean size) from canonical CCSD(T) on average, and at most 0.04 eV (3%), and bound every complex a little too weakly.", "charges_and_bond_orders": "Charges, Wiberg's bond orders (both in intrinsic atomic orbitals) and frontier levels are ωB97M-V's in SMD. Atoms are numbered by their lines in that point's own structure, and angles are in degrees.", "free_energies": "A free energy adds to each method's energy the zero-point and thermal terms of a rigid rotor and harmonic oscillator, with Grimme's free-rotor entropy for soft modes, at 1 mol/L. Each state is the lowest arrangement that was found for it, with no symmetry number or entropy of conformers, so values are for one bond. Changes of conformer and of hydrogen bonds, the moves of protons away from an intermediate's centre or within the reactants' and products' complexes, and a metal's uptake of water are all taken to be fast.", "barriers_and_rates": "The barrier is the largest rise in free energy along the path, from the separate reactants, their complex, or any intermediate that is reached before that rise's top. B3LYP-D4, with estimated thermal terms, judges which minima off the path are so reached. But where such a minimum seemed deep enough to raise the barrier, and its way in lay within about 30 kJ/mol of that top, ωB97M-V at 25 °C settles it for all methods. Every method's barrier is along the path that is lowest by ωB97M-V, which needn't be its own lowest. Rates are Eyring's, with no tunnelling or recrossing. The continuum is that of pure water at 25 °C at every temperature, which is a rough stand-in for a hot or concentrated bath, and its own entropy is counted in the energy. Bringing molecules together costs a gas's entropy here, so a barrier from the separate reactants probably grows too fast with temperature, by roughly 15 kJ/mol in 100 K, and these rates give no reliable activation energy."}, "known_errors": "These calculations missed their check against measurements, in every method. On 31 measured rates of molecules in water, ωB97M-V's barriers are 13 kJ/mol (17%) off on average, which is over a hundredfold in rate. It orders 49 of 53 clearly different pairs of molecules' rates rightly, but its differences are about as far off as the measured ones are large. Against 19 etch rates of Si, Ge and their compounds, each taken as one site's barrier, it's 27 kJ/mol (30%) off, and orders only 16 of 21 clear pairs rightly, so it doesn't predict selectivities. Its 22 activation energies are 30 kJ/mol (51%) too low on average. No molecule tested an oxidation, fluoride's attack on Si, or any bond of Si or Ge but Si–O, and nothing tested HfO₂, ZrO₂, a low-k film or any III–V compound but AlN. For Si–Si and Si–H bonds, ωB97M-V's barriers are 4 kJ/mol (5%) off on average against five etch rates of silicon, in baths with no oxidant. In our own tests, three new searches in place of the one, with an earlier and less thorough way of following them up, moved 102 barriers by 4 kJ/mol (6%) on average, 13 of them by over 10, and by at most 26. Converging and vibrating the structures again in a triple-zeta basis on every atom moved 21 smaller cases' barriers by 1.2 kJ/mol (1.4%) on average, and by at most 4. The forces leave out the grid's response. Adding it, on a finer grid, moved 34 structures' free energies by 0.3 kJ/mol on average (0.4% of a typical barrier), and by at most 3.", "separate_reactants": {"about": "The zero of every level is the cluster alone at 1 mol/L, and the etchant together with its waters at 1 mol/L, each in the continuum.", "cluster": {"centre": "Si2", "centre's_charge": 1.71, "centre's_neighbours": [{"atoms": "Si2–Si5", "group": "SiH(Si)(Si), which leaves", "length_ang": 2.321, "bond_order": 0.93, "charge": -0.08}, {"atoms": "Si2–F1", "group": "F", "length_ang": 1.605, "bond_order": 0.64, "charge": -0.58, "hydrogen_bonds_accepted": 0, "angle_from_the_leaving_atom": 113}, {"atoms": "Si2–F3", "group": "F", "length_ang": 1.605, "bond_order": 0.65, "charge": -0.57, "hydrogen_bonds_accepted": 0, "angle_from_the_leaving_atom": 114}, {"atoms": "Si2–F4", "group": "F", "length_ang": 1.605, "bond_order": 0.65, "charge": -0.57, "hydrogen_bonds_accepted": 0, "angle_from_the_leaving_atom": 114}], "highest_filled_eV": -10.146, "lowest_empty_eV": 0.851}, "etchant_with_its_waters": {"molecules": "HF + 3 H₂O", "highest_filled_eV": -11.694}}, "mechanism": "associative: the centre takes a new group, and the bond breaks afterwards", "lowest_path_found": [{"point": "the reactants' complex", "molecules": "Si₄H₇F₃ + HF + 3 H₂O", "free_energy_at_25_C_kJ_per_mol": {"ωB97M-V": 20.7, "PBE0-D3(BJ)": 24.7, "r²SCAN-D4": 17.7, "LC-ωPBE-D3(BJ)": 23.1, "ωB97M-V in C-PCM": 29.8}, "energy_without_thermal_terms_by_ωB97M-V_kJ_per_mol": -29.5, "centre": "Si2", "centre's_charge": 1.7, "centre's_neighbours": [{"atoms": "Si2–Si5", "group": "SiH(Si)(Si), which leaves", "length_ang": 2.323, "bond_order": 0.93, "charge": -0.06}, {"atoms": "Si2–F1", "group": "F", "length_ang": 1.606, "bond_order": 0.64, "charge": -0.58, "hydrogen_bonds_accepted": 0, "angle_from_the_leaving_atom": 117}, {"atoms": "Si2–F3", "group": "F", "length_ang": 1.606, "bond_order": 0.64, "charge": -0.57, "hydrogen_bonds_accepted": 0, "angle_from_the_leaving_atom": 118}, {"atoms": "Si2–F4", "group": "F", "length_ang": 1.617, "bond_order": 0.63, "charge": -0.59, "hydrogen_bonds_accepted": 0, "angle_from_the_leaving_atom": 109}]}, {"point": "saddle 1", "what": "Between the two ends of its descents, Si2–F8 forms and H25 moves from O9 to O11.", "unstable_mode_per_cm": "57i", "that_mode_mostly_changes": ["Si2–F8", "O9–H21", "O11–H25"], "free_energy_at_25_C_kJ_per_mol": {"ωB97M-V": 29.3, "PBE0-D3(BJ)": 33.2, "r²SCAN-D4": 25.3, "LC-ωPBE-D3(BJ)": 31.7, "ωB97M-V in C-PCM": 39.2}, "energy_without_thermal_terms_by_ωB97M-V_kJ_per_mol": -25.9, "centre": "Si2", "centre's_charge": 1.69, "centre's_neighbours": [{"atoms": "Si2–Si5", "group": "SiH(Si)(Si), which leaves", "length_ang": 2.321, "bond_order": 0.93, "charge": -0.06}, {"atoms": "Si2–F1", "group": "F", "length_ang": 1.606, "bond_order": 0.64, "charge": -0.57, "hydrogen_bonds_accepted": 0, "angle_from_the_leaving_atom": 119}, {"atoms": "Si2–F3", "group": "F", "length_ang": 1.607, "bond_order": 0.64, "charge": -0.58, "hydrogen_bonds_accepted": 0, "angle_from_the_leaving_atom": 117}, {"atoms": "Si2–F4", "group": "F", "length_ang": 1.621, "bond_order": 0.62, "charge": -0.59, "hydrogen_bonds_accepted": 0, "angle_from_the_leaving_atom": 108}, {"atoms": "Si2–F8", "group": "F", "length_ang": 2.575, "bond_order": 0.09, "charge": -0.58, "hydrogen_bonds_accepted": 2, "angle_from_the_leaving_atom": 75}], "other_changing_bonds": [{"atoms": "O9–H21", "length_ang": 1.193, "bond_order": 0.43}, {"atoms": "O11–H25", "length_ang": 1.597, "bond_order": 0.16}]}, {"point": "intermediate 1", "what": "an adduct", "molecules": "Si₄H₇F₄⁻ + H₃O⁺ + 2 H₂O", "free_energy_at_25_C_kJ_per_mol": {"ωB97M-V": 0.8, "PBE0-D3(BJ)": 3.6, "r²SCAN-D4": -1.5, "LC-ωPBE-D3(BJ)": 1.5, "ωB97M-V in C-PCM": 18.7}, "energy_without_thermal_terms_by_ωB97M-V_kJ_per_mol": -60.8, "centre": "Si2", "centre's_charge": 1.71, "centre's_neighbours": [{"atoms": "Si2–Si5", "group": "SiH(Si)(Si), which leaves", "length_ang": 2.341, "bond_order": 0.88, "charge": -0.09}, {"atoms": "Si2–F1", "group": "F", "length_ang": 1.653, "bond_order": 0.58, "charge": -0.59, "hydrogen_bonds_accepted": 1, "angle_from_the_leaving_atom": 123}, {"atoms": "Si2–F3", "group": "F", "length_ang": 1.638, "bond_order": 0.61, "charge": -0.6, "hydrogen_bonds_accepted": 0, "angle_from_the_leaving_atom": 125}, {"atoms": "Si2–F4", "group": "F", "length_ang": 1.696, "bond_order": 0.52, "charge": -0.64, "hydrogen_bonds_accepted": 0, "angle_from_the_leaving_atom": 93}, {"atoms": "Si2–F8", "group": "F", "length_ang": 1.767, "bond_order": 0.43, "charge": -0.61, "hydrogen_bonds_accepted": 1, "angle_from_the_leaving_atom": 89}]}, {"point": "saddle 2", "what": "Between the two ends of its descents, Si2–Si5 breaks.", "unstable_mode_per_cm": "84i", "that_mode_mostly_changes": ["Si2–Si5"], "free_energy_at_25_C_kJ_per_mol": {"ωB97M-V": 83.5, "PBE0-D3(BJ)": 86.5, "r²SCAN-D4": 76.1, "LC-ωPBE-D3(BJ)": 103.6, "ωB97M-V in C-PCM": 95.7}, "energy_without_thermal_terms_by_ωB97M-V_kJ_per_mol": 36.5, "centre": "Si2", "centre's_charge": 2.14, "centre's_neighbours": [{"atoms": "Si2–Si5", "group": "SiH(Si)(Si), which leaves", "length_ang": 3.302, "bond_order": 0.15, "charge": -0.41}, {"atoms": "Si2–F1", "group": "F", "length_ang": 1.594, "bond_order": 0.65, "charge": -0.57, "hydrogen_bonds_accepted": 0, "angle_from_the_leaving_atom": 173}, {"atoms": "Si2–F3", "group": "F", "length_ang": 1.58, "bond_order": 0.67, "charge": -0.55, "hydrogen_bonds_accepted": 0, "angle_from_the_leaving_atom": 70}, {"atoms": "Si2–F4", "group": "F", "length_ang": 1.579, "bond_order": 0.67, "charge": -0.56, "hydrogen_bonds_accepted": 0, "angle_from_the_leaving_atom": 80}, {"atoms": "Si2–F8", "group": "F", "length_ang": 1.58, "bond_order": 0.67, "charge": -0.56, "hydrogen_bonds_accepted": 0, "angle_from_the_leaving_atom": 81}], "other_imaginary_modes_counted_as_real_per_cm": ["35i", "24i"]}, {"point": "intermediate 2", "what": "an intermediate with the bond broken and a new group on the centre", "molecules": "SiF₄ + Si₃H₇⁻ + H₃O⁺ + 2 H₂O", "free_energy_at_25_C_kJ_per_mol": {"ωB97M-V": 75.5, "PBE0-D3(BJ)": 79.4, "r²SCAN-D4": 67.4, "LC-ωPBE-D3(BJ)": 96.0, "ωB97M-V in C-PCM": 85.4}, "energy_without_thermal_terms_by_ωB97M-V_kJ_per_mol": 30.7, "centre": "Si2", "centre's_charge": 2.2, "centre's_neighbours": [{"atoms": "Si2–Si5", "group": "SiH(Si)(Si), which leaves", "length_ang": 3.769, "bond_order": 0.04, "charge": -0.39}, {"atoms": "Si2–F1", "group": "F", "length_ang": 1.577, "bond_order": 0.68, "charge": -0.56, "hydrogen_bonds_accepted": 0, "angle_from_the_leaving_atom": 173}, {"atoms": "Si2–F3", "group": "F", "length_ang": 1.571, "bond_order": 0.68, "charge": -0.55, "hydrogen_bonds_accepted": 0, "angle_from_the_leaving_atom": 66}, {"atoms": "Si2–F4", "group": "F", "length_ang": 1.571, "bond_order": 0.68, "charge": -0.55, "hydrogen_bonds_accepted": 0, "angle_from_the_leaving_atom": 73}, {"atoms": "Si2–F8", "group": "F", "length_ang": 1.571, "bond_order": 0.68, "charge": -0.55, "hydrogen_bonds_accepted": 0, "angle_from_the_leaving_atom": 78}]}, {"point": "held point 1", "what": "No lower saddle was found for this part, in which Si2–O11 forms, H19 moves from O10 to Si5 and H22 moves from O9 to O10. In its place this is the structure relaxed with Si2–O11 held apart, from which DFT falls to the bonded side when it's let go.", "force_left_on_that_bond_eV_per_ang": 0.08, "free_energy_at_25_C_kJ_per_mol": {"ωB97M-V": 81.1, "PBE0-D3(BJ)": 87.5, "r²SCAN-D4": 73.2, "LC-ωPBE-D3(BJ)": 105.5, "ωB97M-V in C-PCM": 95.1}, "energy_without_thermal_terms_by_ωB97M-V_kJ_per_mol": 35.1, "centre": "Si2", "centre's_charge": 2.18, "centre's_neighbours": [{"atoms": "Si2–Si5", "group": "SiH(Si)(Si), which leaves", "length_ang": 3.889, "bond_order": 0.03, "charge": -0.44}, {"atoms": "Si2–F1", "group": "F", "length_ang": 1.571, "bond_order": 0.68, "charge": -0.55, "hydrogen_bonds_accepted": 0, "angle_from_the_leaving_atom": 79}, {"atoms": "Si2–F3", "group": "F", "length_ang": 1.577, "bond_order": 0.68, "charge": -0.56, "hydrogen_bonds_accepted": 0, "angle_from_the_leaving_atom": 172}, {"atoms": "Si2–F4", "group": "F", "length_ang": 1.57, "bond_order": 0.68, "charge": -0.55, "hydrogen_bonds_accepted": 0, "angle_from_the_leaving_atom": 70}, {"atoms": "Si2–F8", "group": "F", "length_ang": 1.572, "bond_order": 0.68, "charge": -0.55, "hydrogen_bonds_accepted": 0, "angle_from_the_leaving_atom": 66}, {"atoms": "Si2–O11", "group": "OH₂", "length_ang": 3.367, "bond_order": 0, "charge": -0.72, "hydrogen_bonds_accepted": 1, "angle_from_the_leaving_atom": 113}]}, {"point": "the products' complex", "molecules": "SiHOF₄⁻ + Si₃H₈ + H₃O⁺ + H₂O", "free_energy_at_25_C_kJ_per_mol": {"ωB97M-V": -88.8, "PBE0-D3(BJ)": -68.1, "r²SCAN-D4": -87.9, "LC-ωPBE-D3(BJ)": -78.2, "ωB97M-V in C-PCM": -71.1}, "energy_without_thermal_terms_by_ωB97M-V_kJ_per_mol": -151.4, "centre": "Si2", "centre's_charge": 2.06, "centre's_neighbours": [{"atoms": "Si2–Si5", "group": "SiH₂(Si)(Si), which leaves", "length_ang": 4.252, "bond_order": 0, "charge": 0.19}, {"atoms": "Si2–F1", "group": "F", "length_ang": 1.63, "bond_order": 0.6, "charge": -0.6, "hydrogen_bonds_accepted": 0}, {"atoms": "Si2–F3", "group": "F", "length_ang": 1.684, "bond_order": 0.53, "charge": -0.64, "hydrogen_bonds_accepted": 0}, {"atoms": "Si2–F4", "group": "F", "length_ang": 1.63, "bond_order": 0.6, "charge": -0.59, "hydrogen_bonds_accepted": 0}, {"atoms": "Si2–F8", "group": "F", "length_ang": 1.697, "bond_order": 0.5, "charge": -0.62, "hydrogen_bonds_accepted": 1}, {"atoms": "Si2–O10", "group": "OH", "length_ang": 1.678, "bond_order": 0.66, "charge": -0.84, "hydrogen_bonds_accepted": 1}]}], "barrier": {"at_25_C_kJ_per_mol": {"ωB97M-V": 83.5, "PBE0-D3(BJ)": 87.5, "r²SCAN-D4": 77.6, "LC-ωPBE-D3(BJ)": 105.5, "ωB97M-V in C-PCM": 95.7}, "range_over_the_methods_kJ_per_mol": 27.9, "that_range_as_percent_of_ωB97M-V's_barrier": 33, "by_ωB97M-V_it_runs": "from the separate reactants to saddle 2", "its_parts_by_ωB97M-V_kJ_per_mol": {"energy_in_a_vacuum": 73.9, "the_continuum": -37.4, "zero_point_energy": 1.0, "thermal_enthalpy": 3.4, "minus_T_times_entropy": 42.6}, "the_same_rise_by_the_structures'_B3LYP-D4_kJ_per_mol": 117.6}, "rates": [{"celsius": 25, "barrier_by_ωB97M-V_kJ_per_mol": 83.5, "log10_of_the_rate_per_second_with_1_mol_per_L_of_etchant": {"ωB97M-V": -1.8, "PBE0-D3(BJ)": -2.5, "r²SCAN-D4": -0.8, "LC-ωPBE-D3(BJ)": -5.7, "ωB97M-V in C-PCM": -4.0}, "log10_of_the_dilute_rate_constant_from_the_separate_reactants_by_ωB97M-V_L_per_mol_s": -1.8}, {"celsius": 80, "barrier_by_ωB97M-V_kJ_per_mol": 92.5, "log10_of_the_rate_per_second_with_1_mol_per_L_of_etchant": {"ωB97M-V": -0.8, "PBE0-D3(BJ)": -1.5, "r²SCAN-D4": 0.3, "LC-ωPBE-D3(BJ)": -4.2, "ωB97M-V in C-PCM": -2.6}}], "another_path": {"mechanism": "associative: the centre takes a new group, and the bond breaks afterwards", "points": ["the reactants' complex", "saddle 1", "intermediate 1", {"point": "saddle 3", "what": "Between the two ends of its descents, Si2–O10 forms, Si2–Si5 breaks and H24 moves from O11 to Si5.", "unstable_mode_per_cm": "89i", "that_mode_mostly_changes": ["Si2–Si5"], "free_energy_at_25_C_kJ_per_mol": {"ωB97M-V": 87.2, "PBE0-D3(BJ)": 91.1, "r²SCAN-D4": 80.2, "LC-ωPBE-D3(BJ)": 108.0, "ωB97M-V in C-PCM": 101.9}, "energy_without_thermal_terms_by_ωB97M-V_kJ_per_mol": 35.4, "centre": "Si2", "centre's_charge": 2.12, "centre's_neighbours": [{"atoms": "Si2–Si5", "group": "SiH(Si)(Si), which leaves", "length_ang": 3.251, "bond_order": 0.17, "charge": -0.42}, {"atoms": "Si2–F1", "group": "F", "length_ang": 1.581, "bond_order": 0.67, "charge": -0.56, "hydrogen_bonds_accepted": 0, "angle_from_the_leaving_atom": 79}, {"atoms": "Si2–F3", "group": "F", "length_ang": 1.58, "bond_order": 0.67, "charge": -0.56, "hydrogen_bonds_accepted": 0, "angle_from_the_leaving_atom": 82}, {"atoms": "Si2–F4", "group": "F", "length_ang": 1.596, "bond_order": 0.65, "charge": -0.58, "hydrogen_bonds_accepted": 0, "angle_from_the_leaving_atom": 174}, {"atoms": "Si2–F8", "group": "F", "length_ang": 1.581, "bond_order": 0.67, "charge": -0.55, "hydrogen_bonds_accepted": 0, "angle_from_the_leaving_atom": 71}], "other_changing_bonds": [{"atoms": "Si5–H24", "length_ang": 2.296, "bond_order": 0.14}], "other_imaginary_modes_counted_as_real_per_cm": ["19i"]}, "the products' complex"], "barrier_at_25_C_kJ_per_mol": {"ωB97M-V": 87.2, "PBE0-D3(BJ)": 91.1, "r²SCAN-D4": 81.6, "LC-ωPBE-D3(BJ)": 108.0, "ωB97M-V in C-PCM": 101.9}}, "other_minima": [{"point": "intermediate 3", "what": "an adduct", "molecules": "Si₄H₈OF₃⁻ + HF + H₃O⁺ + H₂O", "free_energy_at_25_C_kJ_per_mol": {"ωB97M-V": 32.8, "PBE0-D3(BJ)": 31.1, "r²SCAN-D4": 24.5, "LC-ωPBE-D3(BJ)": 29.4, "ωB97M-V in C-PCM": 47.8}, "energy_without_thermal_terms_by_ωB97M-V_kJ_per_mol": -26.4, "centre": "Si2", "centre's_charge": 1.68, "centre's_neighbours": [{"atoms": "Si2–Si5", "group": "SiH(Si)(Si), which leaves", "length_ang": 2.342, "bond_order": 0.87, "charge": -0.1}, {"atoms": "Si2–F1", "group": "F", "length_ang": 1.713, "bond_order": 0.49, "charge": -0.65, "hydrogen_bonds_accepted": 0, "angle_from_the_leaving_atom": 91}, {"atoms": "Si2–F3", "group": "F", "length_ang": 1.74, "bond_order": 0.45, "charge": -0.62, "hydrogen_bonds_accepted": 1, "angle_from_the_leaving_atom": 92}, {"atoms": "Si2–F4", "group": "F", "length_ang": 1.641, "bond_order": 0.6, "charge": -0.6, "hydrogen_bonds_accepted": 0, "angle_from_the_leaving_atom": 123}, {"atoms": "Si2–O11", "group": "OH", "length_ang": 1.706, "bond_order": 0.63, "charge": -0.81, "hydrogen_bonds_accepted": 1, "angle_from_the_leaving_atom": 122}]}], "net_reaction": {"about": "That bond's reaction with the neutral reagent, between separate molecules in the continuum with no explicit water, each at 1 mol/L but for water, which is pure. Against eight measured equilibria, ωB97M-V's net reactions are 28 kJ/mol (109%) too favourable for the four in which HF replaces a borate's OH, and 6 (47%) off on average for the rest. Against the NBS tables (Wagman et al., J. Phys. Chem. Ref. Data 11, Suppl. 2, 1982), ωB97M-V in SMD hydrates a lone HF 14 kJ/mol (43%) too weakly, and a water 4 kJ/mol (16%) too strongly, which by itself makes the side with HF too high.", "smiles": "F + F[Si](F)(F)[SiH]([SiH3])[SiH3] >> F[Si](F)(F)F + [SiH3][SiH2][SiH3]", "free_energy_at_25_C_kJ_per_mol": {"ωB97M-V": -123.1, "PBE0-D3(BJ)": -105.1, "r²SCAN-D4": -124.6, "LC-ωPBE-D3(BJ)": -107.3, "CCSD(T)": -126.7, "ωB97M-V in C-PCM": -125.6}, "energy_without_thermal_terms_by_ωB97M-V_kJ_per_mol": -112.0}, "other_saddles_or_held_points": {"about": "These are the structures' own B3LYP-D4 energies, with no thermal terms, above the reactants' complex. None is on the paths above.", "list": [{"between": ["intermediate 3", "an adduct"], "is_a_saddle": true, "energy_kJ_per_mol": 32.2, "changing_bonds_ang": ["Si–F 2.08", "F–H 1.11", "O–H 1.57", "O–H 1.24", "O–H 1.02"]}, {"between": ["an adduct", "an adduct"], "is_a_saddle": true, "energy_kJ_per_mol": 36.3, "changing_bonds_ang": ["Si–F 2.19", "F–H 1.07", "O–H 1.30"]}, {"between": ["intermediate 1", "an adduct"], "is_a_saddle": true, "energy_kJ_per_mol": 65.9, "changing_bonds_ang": ["Si–F 2.10", "F–H 1.23", "O–H 1.13"]}, {"between": ["the products' complex", "an adduct"], "is_a_saddle": true, "energy_kJ_per_mol": 80.0, "changing_bonds_ang": ["Si–Si 3.11", "Si–H 2.22", "O–H 1.03"]}]}, "starts_in_the_search": 8192, "doubts": ["Some of these results are doubtful; see the notes after them."], "series": ["SiF₃ bound to a larger piece of Si or SiGe, in which what changes is the group that leaves", "SiF₃–SiH(SiH₃)₂ with each etchant"], "structures_ang": {"the separate cluster": ["F -1.877 -1.024 -1.741", "Si -0.274 -1.018 -1.811", "F 0.135 -2.561 -1.978", "F 0.072 -0.350 -3.229", "Si 0.701 0.040 0.011", "Si 0.075 -1.179 1.920", "Si -0.079 2.257 0.021", "H 2.165 -0.032 -0.237", "H 0.531 -2.586 1.795", "H -1.403 -1.144 2.047", "H 0.693 -0.558 3.118", "H 0.526 2.979 1.167", "H -1.556 2.243 0.164", "H 0.292 2.932 -1.248"], "the reactants' complex": ["F -2.673 -2.074 0.545", "Si -1.932 -1.916 -0.871", "F -2.628 -0.672 -1.610", "F -2.516 -3.174 -1.703", "Si 0.389 -2.019 -0.850", "Si 1.055 -2.626 1.317", "Si 1.329 -0.004 -1.608", "F -1.087 0.226 0.524", "O 0.347 3.663 0.637", "O -1.640 2.310 -0.445", "O 0.740 1.453 2.223", "H 0.722 -3.130 -1.785", "H 0.631 -1.598 2.297", "H 0.449 -3.932 1.684", "H 2.536 -2.754 1.353", "H 2.462 -0.317 -2.518", "H 1.841 0.788 -0.464", "H 0.325 0.797 -2.352", "H 0.617 2.922 1.236", "H 1.099 3.795 0.040", "H -0.896 2.910 -0.126", "H -1.367 1.162 0.052", "H -1.562 2.268 -1.413", "H 1.614 1.045 2.133", "H 0.143 0.876 1.703"], "saddle 1": ["F -1.127 -2.870 0.709", "Si -0.084 -2.188 1.723", "F -0.943 -1.384 2.818", "F 0.404 -3.469 2.590", "Si 1.799 -1.140 0.862", "Si 2.191 0.755 2.190", "Si 1.549 -0.647 -1.418", "F -0.987 -0.201 0.357", "O -1.093 2.131 0.131", "O -2.378 -0.583 -1.957", "O -2.091 2.123 -2.271", "H 2.914 -2.106 1.073", "H 3.488 1.368 1.805", "H 2.244 0.371 3.625", "H 1.108 1.750 1.994", "H 2.877 -0.766 -2.077", "H 1.056 0.739 -1.601", "H 0.614 -1.599 -2.066", "H -1.922 -0.589 -1.087", "H -0.203 2.519 0.164", "H -1.006 0.951 0.288", "H -3.290 -0.852 -1.768", "H -2.239 1.143 -2.289", "H -1.449 2.301 -2.975", "H -1.433 2.244 -0.820"], "intermediate 1": ["F -0.662 2.696 0.603", "Si 0.260 1.819 1.658", "F -0.146 2.099 3.219", "F 1.415 3.061 1.694", "Si 1.825 0.229 0.947", "Si 1.308 -1.905 1.765", "Si 1.793 0.176 -1.400", "F -0.991 0.573 1.615", "O -1.845 1.891 -1.836", "O -2.348 -0.189 -0.453", "O -1.497 -2.362 -1.504", "H 3.203 0.610 1.368", "H 0.105 -2.440 1.074", "H 1.027 -1.871 3.226", "H 2.431 -2.854 1.534", "H 2.830 -0.753 -1.925", "H 0.468 -0.279 -1.891", "H 2.056 1.529 -1.960", "H -1.989 -1.061 -0.864", "H -1.225 1.743 -2.568", "H -2.161 0.600 -1.095", "H -1.334 2.375 -1.159", "H -1.829 0.019 0.375", "H -2.070 -3.112 -1.275", "H -0.624 -2.595 -1.148"], "saddle 2": ["F 0.186 -4.544 1.147", "Si 0.445 -3.051 0.654", "F 1.991 -3.048 0.325", "F 0.024 -2.185 1.905", "Si 1.361 -0.048 -0.370", "Si 2.886 0.456 1.344", "Si 0.905 2.149 -1.082", "F -0.494 -2.924 -0.610", "O -2.389 1.942 1.148", "O -1.833 -0.342 0.124", "O -2.861 -0.472 -2.219", "H 2.292 -0.480 -1.479", "H 4.029 1.360 0.999", "H 2.186 1.126 2.484", "H 3.517 -0.766 1.930", "H 0.164 2.912 -0.027", "H 2.074 3.015 -1.433", "H 0.014 2.186 -2.283", "H -0.816 -0.366 -0.006", "H -1.651 2.544 0.952", "H -2.437 1.910 2.118", "H -2.063 0.569 0.545", "H -2.252 -0.394 -0.814", "H -2.217 -0.162 -2.877", "H -3.061 -1.387 -2.477"], "intermediate 2": ["F 0.358 -4.783 0.972", "Si 0.499 -3.276 0.530", "F 1.938 -3.085 -0.071", "F 0.289 -2.384 1.805", "Si 1.269 0.273 -0.479", "Si 2.750 0.345 1.346", "Si 1.185 2.576 -0.949", "F -0.599 -2.991 -0.557", "O -2.447 2.175 0.803", "O -1.767 -0.256 0.195", "O -3.054 -1.013 -1.926", "H 2.195 -0.195 -1.580", "H 4.038 1.086 1.156", "H 2.097 0.998 2.523", "H 3.153 -1.013 1.824", "H 0.342 3.282 0.072", "H 2.468 3.347 -0.986", "H 0.520 2.865 -2.258", "H -0.735 -0.181 -0.067", "H -1.666 2.741 0.670", "H -2.674 2.283 1.741", "H -2.066 0.686 0.442", "H -2.272 -0.552 -0.641", "H -2.475 -0.990 -2.706", "H -3.345 -1.937 -1.861"], "held point 1": ["F 1.946 0.074 0.997", "Si 1.986 0.423 -0.534", "F 3.466 0.254 -1.050", "F 1.055 -0.518 -1.378", "Si -1.736 1.169 0.312", "Si -1.913 1.379 -2.029", "Si -1.524 3.463 0.803", "F 1.584 1.929 -0.743", "O 0.330 -3.152 0.323", "O -0.536 -1.467 1.900", "O 2.841 -2.786 0.020", "H -3.234 1.078 0.580", "H -2.941 2.335 -2.558", "H -2.241 0.077 -2.695", "H -0.632 1.816 -2.668", "H -0.183 4.008 0.424", "H -2.505 4.402 0.167", "H -1.644 3.743 2.271", "H -0.831 -0.635 1.402", "H 1.349 -3.046 0.226", "H 0.152 -4.042 0.675", "H -0.058 -2.416 1.022", "H -1.335 -1.797 2.343", "H 3.361 -2.915 0.830", "H 3.241 -3.377 -0.638"], "the products' complex": ["F -1.403 -3.751 0.265", "Si -1.064 -2.166 0.087", "F -1.846 -2.148 -1.404", "F -2.155 -1.114 0.686", "Si -0.415 2.036 0.048", "Si 0.892 1.812 -1.890", "Si -2.696 1.968 -0.506", "F -0.272 -2.177 1.588", "O 2.603 -1.048 0.411", "O 0.370 -1.668 -0.629", "O 1.751 -0.765 2.742", "H -0.107 3.343 0.694", "H 0.409 0.670 -2.711", "H 2.318 1.560 -1.540", "H 0.819 3.047 -2.713", "H -3.551 1.797 0.698", "H -3.070 3.251 -1.161", "H -2.977 0.868 -1.462", "H 2.227 -1.282 3.411", "H 0.919 -1.255 2.568", "H 2.925 -0.211 0.030", "H 1.712 -1.295 -0.055", "H 2.350 -0.884 1.422", "H -0.070 0.962 1.012", "H 0.330 -1.550 -1.591"], "saddle 3": ["F -0.897 1.237 -1.762", "Si -2.383 1.047 -1.260", "F -2.881 -0.438 -1.048", "F -3.235 1.520 -2.524", "Si -0.728 0.405 1.464", "Si 0.692 -0.813 2.896", "Si 0.512 2.402 1.458", "F -2.840 2.059 -0.133", "O 2.680 -1.221 -0.657", "O -0.711 -1.508 -3.172", "O 0.195 -1.789 -0.794", "H -1.826 0.735 2.449", "H 0.981 -0.196 4.229", "H 0.178 -2.184 3.204", "H 2.035 -1.032 2.271", "H -0.181 3.513 0.736", "H 0.904 2.983 2.782", "H 1.800 2.199 0.724", "H -0.591 -2.304 -3.715", "H 2.869 -0.354 -1.052", "H 1.201 -1.556 -0.768", "H -0.242 -0.804 -3.651", "H 2.885 -1.114 0.288", "H -0.270 -1.104 -0.205", "H -0.148 -1.682 -1.759"], "intermediate 3": ["F -0.778 -2.623 -1.052", "Si 0.237 -1.262 -1.276", "F 1.351 0.061 -1.473", "F 0.574 -1.741 -2.809", "Si -1.521 0.195 -0.753", "Si -1.517 0.420 1.584", "Si -3.586 -0.703 -1.402", "F 3.173 -0.932 1.055", "O 1.724 2.393 -0.250", "O 2.667 1.477 1.812", "O 1.300 -1.877 -0.092", "H -1.341 1.549 -1.349", "H -1.658 -0.921 2.213", "H -0.246 1.022 2.065", "H -2.639 1.273 2.061", "H -3.562 -1.150 -2.821", "H -3.920 -1.877 -0.553", "H -4.680 0.295 -1.256", "H 2.369 2.936 -0.734", "H 1.570 1.588 -0.802", "H 1.024 -2.711 0.320", "H 1.970 1.465 2.494", "H 2.875 0.521 1.585", "H 2.246 1.931 0.896", "H 2.366 -1.328 0.538"]}, "notes_on_the_results": {"doubts": ["The structures' own method gives a barrier 34 kJ/mol higher, so ωB97M-V's own saddle may lie elsewhere."]}, "run_times": ["search by a learned potential (OrbMol-v2) plus a model of solvation (25 atoms): 942 s on 32 vCPUs (AMD EPYC).", "convergence of saddles, with the descents to their ends, by B3LYP-D4 in C-PCM water, in PySCF, 9 runs (25 atoms): 274 to 1,449 s each on 8 vCPUs (AMD EPYC, Intel Xeon).", "relaxation of the lowest candidates by B3LYP-D4 in C-PCM water, in PySCF, 7 runs (14 to 25 atoms): 75 to 550 s each on 8 vCPUs (AMD EPYC, Intel Xeon).", "vibrations by B3LYP-D4 in C-PCM water, in PySCF, 10 runs (14 to 25 atoms): 191 to 1,037 s each on 16 vCPUs (AMD EPYC, Intel Xeon).", "def2-TZVPD single points in PySCF, in four functionals in SMD water, and in ωB97M-V also in C-PCM and a vacuum, 18 runs (2 to 25 atoms): 11 to 1,134 s each on 4 vCPUs (AMD EPYC, Intel Xeon).", "search by a learned potential (OrbMol-v2) plus a model of solvation, 3 runs (11 to 14 atoms): 23 to 238 s each on 16 vCPUs (AMD EPYC).", "relaxation of the lowest candidates by B3LYP-D4 in C-PCM water, in PySCF, 4 runs (2 to 11 atoms): 12 to 117 s each on 4 vCPUs (AMD EPYC, Intel Xeon).", "vibrations by B3LYP-D4 in C-PCM water, in PySCF, 4 runs (2 to 11 atoms): 7 to 121 s each on 4 vCPUs (AMD EPYC).", "search by a learned potential (OrbMol-v2) plus a model of solvation, 2 runs (2 to 5 atoms): 11 to 22 s each on 4 vCPUs (AMD EPYC, Intel Xeon)."]}